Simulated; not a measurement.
{"formula": "Rb3Pr2PmS6", "space_group": "C2/m", "property": "effective masses", "method": {"name": "r²SCAN+rVV10 without spin–orbit coupling or phonons, as the bare bands' conductivity masses, averaged over each edge's carriers at 300 K", "program": "Our DFT code and BoltzTraP2 26.3.1", "known_error": "We have no test with 4f electrons in the core, and in our tests against HSE06 with spin–orbit coupling, r²SCAN's mean masses were 8% off for the electrons of 12 semiconductors and 13% off for the holes of nine, which were mostly too light."}, "notes": ["A carrier's mass is the harmonic mean over directions.", "The distance to the next band is the least at one k-point, among the states within 0.1 eV of the edge.", "Real 4f levels, which are left out, can lie within the gap, and then take the place of a band edge.", "Coordinates of k are in the reciprocal axes of the conventional cell.", "The remaining notes are on the crystal's structure and ground state.", "Pr and Pm are calculated as trivalent, with their 4f electrons held in the core, so those moments and levels are left out. Their PAW files are pslibrary's, regenerated with an added f projector that was set by agreement with VASP.", "The gap in r²SCAN+rVV10 is usually too narrow, but the 4f levels that are left out, above all Pr's and Tb's, can really lie inside a wide gap, and make the real one narrower still."], "structure": {"cell": {"a": 7.286, "b": 12.621, "c": 8.01, "beta": 107.65}, "sites": [["Rb", "2a", 0, 0, 0], ["Rb", "4g", 0, 0.3328, 0], ["Pr", "4h", 0, 0.1667, 0.5], ["Pm", "2d", 0, 0.5, 0.5], ["S", "4i", 0.2373, 0, 0.7006], ["S", "8j", 0.2316, 0.3352, 0.7007]], "relaxed_in": "r²SCAN+rVV10", "starting_structure": "a calculated one from the Alexandria database"}, "values": {"electron_mass_mₑ": 0.56, "electron_masses_by_direction_mₑ": {"along a": 0.51, "along b": 0.51, "normal to the ab plane": 0.71}, "electron_density_of_states_mass_mₑ": 1.4, "effective_density_of_conduction_states_at_300_K_per_cm3": 4e+19, "conduction_bottom_at": "zone-boundary point k = (0, 1, 0)", "distance_to_the_next_conduction_band_eV": 0.45, "hole_mass_mₑ": 1.0, "hole_masses_by_direction_mₑ": {"along b": 0.73, "along a": 0.73, "normal to the ab plane": 3.8}, "hole_density_of_states_mass_mₑ": 1.8, "effective_density_of_valence_states_at_300_K_per_cm3": 6.2e+19, "valence_top_at": "Γ", "distance_to_the_next_valence_band_eV": 0.0}, "ground_state": {"method": "r²SCAN+rVV10", "program": "our DFT code", "energy_above_hull_meV_per_atom": 1, "magnetic_order_without_4f_moments": "none"}, "notes_on_the_results": {"notes": ["Two bands meet at the valence top, to within 5 meV."]}, "run_times": {"this_property": ["Our DFT code, r²SCAN+rVV10 single point with band energies, 6 runs (12 atoms, 30 k-points): from 10 s (bands at 55 k-points) to 42 s (bands at 320 k-points) on 16 vCPUs (Intel Xeon), summing to 1.8 min.", "BoltzTraP2, band interpolation and Boltzmann transport (12 atoms, 9 bands, 718 irreducible k-points): 41 s on 4 vCPUs (AMD EPYC).", "Together these used 32 vCPU-minutes."]}}